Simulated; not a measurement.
{"formula": "Cr3Mn", "space_group": "P4/mmm", "property": "magnetic ground state among collinear orders", "method": {"name": "r²SCAN", "program": "dft", "known_error": "On metals of V to Ni other than oxides and halides in our tests, it told rightly whether a magnet has a net moment or is an antiferromagnet in 82 of 96, made strong magnets' net moments 14% too large on average, and gave moments to 13 of 22 that have no magnetic order. Its competing phases and elements may have used any of our builds. Put on one zero, their energies agreed within 0.13 meV per atom in nine of ten, but about one magnetic run in fifty ended in another state."}, "notes": ["The moments are spins alone, and a site's is that within a sphere whose radius is about 0.4 of its atom's shortest bond.", "A label such as Cr1 counts that element's sites, in the structure's order.", "The polarisation is averaged over about 0.1 eV.", "Moments that are too large can reverse the polarisation's sign, as they do in iron.", "r²SCAN puts the magnetic metals Cr, Fe and Co too low in energy beside many of their compounds, so one that has been made can seem unstable, most of all where that element is among its competing phases.", "In our tests r²SCAN made most magnetic metals' net moments too large, a few by over half. A weak moment can be several times too large, and even a large one may not be real.", "r²SCAN's large moments on Cr made several metals' volumes over 5% too large in our tests."], "caution": "Some of these results are doubtful; see the notes after them.", "values": {"magnetic_order": "ferrimagnetic", "kind_of_order_is_decided_in_this_method": true, "net_moment_μB_per_formula_unit": 0.9, "magnetisation_T": 0.19, "site_moments_μB": {"Cr1": 2.8, "Cr2": -2.67, "Mn": 3.55}, "spin_polarisation_at_fermi_level_percent": 40, "list_of_orders": [{"order": "the ground state's order (spins opposed in all of the Cr1–Cr2 pairs at 2.60 Å, all of the Cr2–Mn pairs at 2.60 Å and none of the Cr1–Mn pairs at 3.01 Å)", "energy_meV_per_magnetic_atom": 0}, {"order": "spins opposed in half of the Cr1–Cr2 pairs at 2.60 Å, half of the Cr2–Mn pairs at 2.60 Å and none of the Cr1–Mn pairs at 3.01 Å", "energy_meV_per_magnetic_atom": 398}, {"order": "spins opposed in half of the Cr1–Cr2 pairs at 2.60 Å, half of the Cr2–Mn pairs at 2.60 Å and half of the Cr1–Mn pairs at 3.01 Å", "energy_meV_per_magnetic_atom": 414}]}, "structure": {"cell": {"a": 4.253, "c": 2.985}, "sites": [["Cr", "1a", 0, 0, 0], ["Cr", "2e", 0, 0.5, 0.5], ["Mn", "1c", 0.5, 0.5, 0]], "relaxed_in": "r²SCAN", "starting_structure": "a calculated one from the Alexandria database"}, "ground_state": {"method": "r²SCAN", "program": "dft", "energy_above_hull_meV_per_atom": 29}, "notes_on_the_results": {"notes": ["By their coarse meshes of k-points, the list's energies can be several meV off.", "Spins are opposed in all of the Cr1–Cr2 pairs at 2.60 Å and in all of the Cr2–Mn pairs at 2.60 Å.", "This is the lowest state found from 12 collinear starts. The list's distances and energies, per Cr or Mn atom, are from rougher runs with fewer k-points, on the structure relaxed from parallel spins. Some spins of a parallel start turned over by themselves, so there is no relaxed parallel state to compare with. The list leaves out further states, from +421 up."]}}